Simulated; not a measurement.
{"formula": "Na3(SeO4)F", "space_group": "P-43m", "property": "spin–orbit splittings at the band edges", "method": {"name": "r²SCAN with spin–orbit coupling", "program": "dft", "known_error": "In our tests on 11 semiconductors with no atom heavier than tellurium, r²SCAN's split-off energies were typically 5% under the measured ones (in Carrier and Wei, arXiv:cond-mat/0403409), while its gaps are usually too narrow, and its spin splittings have had only one test against measurement (Sakano et al., arXiv:1205.3005)."}, "notes": ["The bands, and so the gap, were made self-consistent with spin–orbit coupling, with no atom moved.", "The remaining notes are on the crystal's structure and ground state.", "The gap in r²SCAN is typically 20 to 30% too narrow, by our tests."], "structure": {"cell": {"a": 4.998}, "sites": [["Na", "3c", 0, 0.5, 0.5], ["Se", "1a", 0, 0, 0], ["O", "4e", 0.19, 0.19, 0.19], ["F", "1b", 0.5, 0.5, 0.5]], "relaxed_in": "r²SCAN", "starting_structure": "a calculated one, made by putting other elements into a structure from the Materials Project or the Crystallography Open Database and relaxing it with the learned potential PET-OMat"}, "values": {"r²SCAN_gap_without_the_coupling_eV": 4.9, "r²SCAN_gap_with_the_coupling_eV": 4.9, "valence_top_at": "X", "conduction_bottom_at": "Γ", "valence_spin_splitting_meV": 0, "valence_spin_splitting_coefficient_α_eV_Å": "under 0.05", "conduction_spin_splitting_meV": 0, "conduction_spin_splitting_coefficient_α_eV_Å": "under 0.05"}, "ground_state": {"method": "r²SCAN", "program": "dft", "energy_above_hull_meV_per_atom": 38, "magnetic_order": "none"}, "notes_on_the_results": {"notes": ["Without the coupling, neither edge is a threefold level that lies clear of the other bands, so no split-off energy is given.", "Spins at the valence edge: the band's two branches lie within 1 meV of each other. Near X they have no splitting that is linear in k, or one with a coefficient under 0.05 eV Å.", "Spins at the conduction edge: the band's two branches lie within 1 meV of each other. Near Γ they have no splitting that is linear in k, or one with a coefficient under 0.05 eV Å."]}, "run_times": {"this_property": ["r²SCAN+SOC single point with band energies (9 atoms, 5×5×5 k-mesh, with a search for the band edges over many further k-points): 10 s on 16 vCPUs (Intel Xeon)."]}}